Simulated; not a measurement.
{"formula": "FrNiVF6", "space_group": "Imma", "property": "refractive index and optical absorption", "method": {"name": "r²SCAN+U by independent particles, moved to HSE06's gap, without excitons, local fields, phonons or spin–orbit coupling", "program": "dft", "known_error": "We have no test on magnets, and in our tests on 54 other crystals with direct gaps over 1.2 eV, it missed the refractive index measured below the gap by 3% on average."}, "notes": ["In a magnet one shift for all transitions is crude, and those within an ion's own shell, which colour many such crystals, are missing.", "The onsets share the error of HSE06's gap. In our tests on 44 magnetic insulators of 3d metals, HSE06 missed the measured gap, mostly an edge of absorption, by 0.7 eV on average, and was usually too wide.", "The remaining notes are on the crystal's structure and ground state.", "Nearly all the compounds of Fr from which the hull is built are copies of like elements' compounds, so a missing competing phase is likelier than usual.", "In our tests on five chlorides and bromides, the gap in r²SCAN with a U was up to 1.5 eV too narrow. We have tested no fluoride, whose gap may be several eV too narrow.", "r²SCAN+U can choose the wrong magnetic order, or give one to a crystal that really has none."], "caution": "Some of these results are doubtful; see the notes after them.", "structure": {"cell": {"a": 7.305, "b": 7.461, "c": 10.383}, "sites": [["Fr", "4e", 0, 0.25, 0.6205], ["Ni", "4c", 0.25, 0.25, 0.25], ["V", "4a", 0, 0, 0], ["F", "4e", 0, 0.25, 0.3214], ["F", "4e", 0, 0.25, 0.9324], ["F", "16j", 0.1873, 0.0545, 0.1229]], "relaxed_in": "r²SCAN+U (U = 2.4 eV on Ni and 1 eV on V)", "starting_structure": "a guess, made by putting other elements into another crystal's structure, with its cell estimated from like compounds, by learned potentials and a fit to DFT's volumes"}, "values": {"refractive_index_at_long_wavelengths": 1.55, "electronic_permittivity": 2.39, "refractive_index_at_589_nm": 1.56, "refractive_index_at_589_nm_by_polarisation": {"along a": 1.57, "along b": 1.54, "along c": 1.57}, "birefringence_at_long_wavelengths": 0.03, "birefringence_at_589_nm": 0.031, "abbe_number": 67, "onset_of_direct_absorption_at_1_per_μm_eV": 5.27, "onset_above_band_gap_eV": 1.56, "onset_of_direct_absorption_at_10_per_μm_eV": 7.07, "direct_absorption_at_589_nm_per_μm": 0, "efficiency_of_an_ideal_solar_cell_0.5_μm_thick_by_direct_absorption_percent": 0.1}, "ground_state": {"method": "r²SCAN+U", "program": "dft", "energy_above_hull_meV_per_atom": 0, "magnetic_order": "antiferromagnetic"}, "notes_on_the_results": {"notes": ["Every transition is moved up by 1.79 eV, which makes the least direct gap 3.73 eV, as in HSE06. The band gap in HSE06 is 3.71 eV, and without phonons nothing is absorbed between the two.", "The transition across r²SCAN+U's least direct gap, at Γ, is forbidden or nearly so: its Kane energy 2|p|²/m is under 0.01 eV. No transition at that point up to 3.0 eV higher has a mean Kane energy of 1 eV.", "Direct absorption that is under 1 per μm, but can still matter in a thick piece, begins at the least direct gap of 3.73 eV.", "Some polarisation reaches 1 per μm at 5.25 eV, and at 6.00 eV all of them do, a spread of 0.74 eV. By axis, it is first reached at 5.26 eV along a, 5.30 eV along b and 5.26 eV along c. In between, the strongest absorption falls back to 1.8 per μm, at 5.76 eV.", "Up to 11 eV, the mean ε₂, smoothed by 0.1 eV, has peaks of 0.20 at 6.3 eV, 0.71 at 8.3 eV and 2.1 at 10.4 eV.", "The order of its spins splits polarisations that the given structure makes alike, so the spread of the onsets is unsure, and the birefringence may owe something to that order."]}, "run_times": {"this_property": ["HSE06 single point with band energies (18 atoms, 3×3×3 k-mesh, bands at 6 k-points, spin-polarised): 1.7 min on 32 vCPUs (Intel Xeon).", "r²SCAN+U single point with independent-particle optics, 2 runs (18 atoms, 5×5×5 k-mesh, spin-polarised): 2.3 min (1 k-point for the optics, 47 empty bands) and 23 min (79 empty bands, k·p interpolation between the k-points) on 16 vCPUs (Intel Xeon).", "Together these used 7.6 vCPU-hours."]}}